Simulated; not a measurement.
{"formula": "Ti5PdPt4", "space_group": "P4/mmm", "property": "plasma frequency and Fermi velocity", "method": {"name": "r²SCAN", "program": "The DFT code and BoltzTraP2 26.3.1", "known_error": "In our tests on 28 metals, its plasma frequencies missed the measured ones by 13% in the median and were mostly too high, most of all in the magnets Fe and FeSn, at 1.7 and 2.6 times the measured."}, "notes": ["BoltzTraP2 interpolated the bands from 570 irreducible k-points. The sums over the Fermi surface are at 300 K, without spin–orbit coupling. The plasma frequency is Drude's, unscreened. All electrons are taken to have one mean free path λ, which isn't calculated. Correlations that make electrons heavier are left out.", "These are the figures of the magnetic order that is given, and can change much with that order.", "The remaining notes are on the crystal's structure and ground state.", "r²SCAN can give a metal moments that are too large, or that the real one lacks, and can choose the wrong order."], "caution": "The crystal's structure or ground state is in some doubt; see the notes after the results.", "structure": {"cell": {"a": 2.819, "c": 19.363}, "sites": [["Ti", "1a", 0, 0, 0], ["Ti", "2g", 0, 0, 0.2001], ["Ti", "2g", 0, 0, 0.3994], ["Pd", "1d", 0.5, 0.5, 0.5], ["Pt", "2h", 0.5, 0.5, 0.0998], ["Pt", "2h", 0.5, 0.5, 0.3004]], "relaxed_in": "r²SCAN", "starting_structure": "a calculated one from the Alexandria database"}, "values": {"plasma_frequency_eV": 4.85, "rms_fermi_velocity_1e5_m_per_s": 4.75, "resistivity_times_mean_free_path_1e-16_ohm_m2": 10.5, "lowest_plasma_frequency_eV": 4.73, "highest_plasma_frequency_eV": 5.09, "resistivity_times_mean_free_path_along_best_axis_1e-16_ohm_m2": 10.4, "resistivity_times_mean_free_path_along_worst_axis_1e-16_ohm_m2": 10.8}, "ground_state": {"method": "r²SCAN", "program": "dft", "energy_above_hull_meV_per_atom": 22, "magnetic_order": "antiferromagnetic", "kind_of_order_is_decided_in_this_method": false}, "notes_on_the_results": {"notes": ["The plasma frequency is 4.73 eV in the ab plane and 5.09 along c, with a root mean square of 4.85. On their own k-mesh, these sums have 0.62 states per eV and atom at the Fermi level.", "The resistivity times λ is 10.4 × 10⁻¹⁶ Ω m² in the ab plane and 10.8 along c, with a harmonic mean of 10.5.", "The remaining notes are on the crystal's structure and ground state.", "The magnetic order is undecided, since the lowest states are too close to rank with confidence."]}, "run_times": {"this_property": ["r²SCAN single point with band energies, 12 runs (20 atoms, 512 k-points, spin-polarised): from 70 s (bands at 45 k-points) to 1.8 min (bands at 160 k-points) on 16 vCPUs (AMD EPYC), summing to 19 min.", "BoltzTraP2, band interpolation and Boltzmann transport, 4 runs (20 atoms, 48 bands): from 7 s (45 irreducible k-points) to 16 s (570 irreducible k-points) on 4 vCPUs (AMD EPYC), summing to 42 s.", "Together these used 5.2 vCPU-hours."]}}